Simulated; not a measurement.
{"formula": "HgMnIO6", "space_group": "C2", "property": "relaxed structure and formation energy", "method": {"name": "r²SCAN", "program": "our DFT code", "known_error": "On oxides and halides in our tests, it missed measured formation enthalpies by 0.07 eV per atom and volumes by 1% on average. Its competing phases and elements may have used any of our builds. Put on one zero, their energies agreed within 0.13 meV per atom in nine of ten, but about one magnetic run in fifty ended in another state."}, "notes": ["A learned potential took the relaxation's first steps, and DFT finished it. No distortion of lower symmetry was looked for, except any that an order of spins or orbitals brings, so the crystal may be unstable against one.", "The values with spin–orbit coupling rest on a further run, with no atom moved and the spins started along c. All the others leave it out. In our tests on six compounds, our DFT code and VASP differed by 0.01 eV per atom on average in the coupling's effect on the formation energy.", "The hull is built from a list of measured and predicted phases of these elements, in the same method. Most of those were relaxed by a learned potential and then loosely by DFT, which in a few left the potential's cell as it was.", "In our tests the cohesive energies of 22 transition metals missed by 0.4 eV per atom on average, and a compound carries its elements' errors in proportion.", "The states at the Fermi level are averaged over about 0.1 eV.", "A label such as O1 counts that element's sites, in the structure's order.", "Our list of phases has no other structure of this formula, so none was compared.", "Without a U, r²SCAN can turn an insulating oxide or halide with moments into a metal.", "r²SCAN can give a metal moments that are too large, or that the real one lacks, and can choose the wrong order."], "caution": "Some of these results are doubtful; see the notes after them.", "values": {"formation_energy_eV_per_atom": -0.798, "energy_above_hull_meV_per_atom": 87, "cohesive_energy_eV_per_atom": 3.24, "band_gap_eV": 0.0, "states_at_fermi_level_per_eV_per_atom": 0.09, "unenhanced_sommerfeld_coefficient_mJ_per_K2_per_mol_of_atoms": 0.22, "density_g_per_cm3": 6.94, "volume_Å3_per_atom": 12.72, "magnetic_order": "antiferromagnetic", "kind_of_order_is_decided_in_this_method": false, "net_moment_μB_per_formula_unit": 0.0, "formation_energy_with_spin_orbit_eV_per_atom": -0.783, "band_gap_with_spin_orbit_eV": 0.0, "states_at_fermi_level_with_spin_orbit_per_eV_per_atom": 0.09, "dimensions_of_bonding": 3, "is_polar": true, "nearest_neighbours_Å": {"I–O": 1.86, "Mn–O": 1.92, "Hg–O": 2.34}, "neighbours": {"Hg": "6 O (2 at 2.34, 2 at 2.38 and 2 at 2.45 Å) [HgO₆ octahedron, angles 86 to 99°]", "Mn": "6 O (2 at 1.92, 2 at 1.95 and 2 at 2.14 Å) [MnO₆ octahedron, uneven bonds, angles 76 to 96°]", "I": "6 O (2 at 1.86, 2 at 1.91 and 2 at 1.92 Å) [IO₆ octahedron, angles 80 to 98°]", "O1": "1 I at 1.91 Å, 1 Mn at 1.92 Å (I–O–Mn 100°) and 1 Hg at 2.45 Å", "O2": "1 I at 1.86 Å, 1 Mn at 2.14 Å and 1 Hg at 2.34 Å", "O3": "1 I at 1.92 Å, 1 Mn at 1.95 Å (I–O–Mn 103°) and 1 Hg at 2.38 Å"}, "shortest_distances_of_other_pairs_Å": {"Hg–Mn": 3.79}, "lowest_mixture_of_other_formulas": [{"formula": "Hg(IO3)2", "space_group": "P2_1", "share_of_atoms": 0.5, "formation_energy_eV_per_atom": -0.34, "structure_is_from": "the Materials Project"}, {"formula": "MnO2", "space_group": "P4_2/mnm", "share_of_atoms": 0.333, "formation_energy_eV_per_atom": -2.008, "structure_is_from": "the Materials Project"}, {"formula": "HgO", "space_group": "Pnma", "share_of_atoms": 0.111, "formation_energy_eV_per_atom": -0.403, "structure_is_from": "the Materials Project"}, {"formula": "O2", "space_group": "C2/m", "share_of_atoms": 0.056, "formation_energy_eV_per_atom": -0.028, "structure_is_from": "the Materials Project"}], "energy_above_that_mixture_meV_per_atom": 87}, "structure": {"cell": {"a": 5.316, "b": 8.752, "c": 4.923, "beta": 89.39}, "sites": [["Hg", "2a", 0, 0, 0], ["Mn", "2b", 0, 0.3296, 0.5], ["I", "2b", 0, 0.6656, 0.5], ["O", "4c", 0.1212, 0.4983, 0.2862], ["O", "4c", 0.1607, 0.8048, 0.2725], ["O", "4c", 0.1934, 0.1771, 0.2985]], "relaxed_in": "r²SCAN", "before_relaxation": {"source": "a calculated one from the Alexandria database", "space_group": "C2", "cell": {"a": 5.399, "b": 8.913, "c": 5, "beta": 90.02}, "sites": [["Hg", "2a", 0, 0, 0], ["Mn", "2b", 0, 0.3314, 0.5], ["I", "2b", 0, 0.6671, 0.5], ["O", "4c", 0.1197, 0.5017, 0.2861], ["O", "4c", 0.1592, 0.8059, 0.2742], ["O", "4c", 0.1934, 0.1786, 0.2964]]}}, "notes_on_the_results": {"notes": ["Through its 6 O, Hg shares corners with 6 Mn and 6 I. Through its 6 O, Mn shares edges with 3 I, and corners with 6 Hg. Through its 6 O, I shares edges with 3 Mn, and corners with 6 Hg.", "The formation energy is relative to solid Hg, antiferromagnetic δ-Mn (lower in r²SCAN than its usual form), solid I₂ and O₂ molecules.", "The magnetic order is undecided, since the lowest states are too close to rank with confidence.", "It has no gap, as the valence and conduction bands overlap, by at least 0.22 eV.", "With spin–orbit coupling it has no gap, as the valence and conduction bands overlap by at least 0.22 eV. Without it there is none, as they overlap by at least 0.22 eV. The two overlaps come from different k-points, so a change in them needn't all be the coupling's."]}, "run_times": {"relaxation_and_ground_state": ["The learned potential PET-OMat, first guess at the structure, which DFT may not use (9 atoms): 8 s on 4 vCPUs (Intel Xeon).", "Our DFT code, r²SCAN single point, 6 runs (9 atoms, spin-polarised): from 20 s (96 k-points) to 44 s (192 k-points, light settings) on 4 vCPUs (Intel Xeon), summing to 3.2 min.", "Our DFT code, r²SCAN single point, 12 runs (spin-polarised): from 9 s (18 atoms, 96 k-points, light settings) to 87 s (36 atoms, 288 k-points) on 16 vCPUs, summing to 5.1 min.", "Our DFT code, r²SCAN relaxation, 3 runs (spin-polarised): from 17 s (9 atoms, 300 k-points, 9 steps) to 2.1 min (36 atoms, 98 k-points, 7 steps) on 16 vCPUs, summing to 4.3 min.", "Our DFT code, r²SCAN single point with band energies, 2 runs (18 atoms, 576 k-points, spin-polarised): 64 s (bands at 29 k-points) and 1.8 min (bands at 569 k-points) on 16 vCPUs (AMD EPYC).", "Our DFT code, r²SCAN single point with density of states (18 atoms, 96 k-points, 768-point k-mesh for the density of states, spin-polarised): 29 s on 16 vCPUs (AMD EPYC).", "Our DFT code, r²SCAN+SOC single point with density of states (18 atoms, 96 k-points, 768-point k-mesh for the density of states): 3.9 min on 16 vCPUs (Intel Xeon).", "Our DFT code, r²SCAN+SOC single point with band energies (18 atoms, 96 k-points, bands at 14 k-points): 2.2 min on 16 vCPUs (Intel Xeon).", "Together these used 5.3 vCPU-hours."]}}